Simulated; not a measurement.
{"formula": "CsHg2MnBr8", "space_group": "P-1", "property": "magnetic ground state among collinear orders", "method": {"name": "r²SCAN+U+rVV10 (U = 1.7 eV on Mn)", "program": "dft", "known_error": "On oxides and halides with a U in our tests, it told rightly whether a magnet has a net moment or is an antiferromagnet in 158 of 184, missed measured ordered moments by 0.3 μB on average, and gave an order to 10 of 11 that really have none. Its competing phases and elements may have used any of our builds. Put on one zero, their energies agreed within 0.13 meV per atom in nine of ten, but about one magnetic run in fifty ended in another state."}, "notes": ["The moments are spins alone, and a site's is that within a sphere whose radius is about 0.4 of its atom's shortest bond.", "A label such as Br2 counts that element's sites, in the structure's order.", "The values with spin–orbit coupling rest on a further run, with no atom moved and the spins started along c. All the others leave it out.", "In our tests on five chlorides and bromides, the gap in r²SCAN with a U was up to 1.5 eV too narrow."], "caution": "Some of these results are doubtful; see the notes after them.", "structure": {"cell": {"a": 6.844, "b": 6.688, "c": 8.67, "alpha": 73.59, "beta": 83.59, "gamma": 80.65}, "sites": [["Cs", "1a", 0, 0, 0], ["Hg", "2i", 0.4522, 0.5018, 0.7806], ["Mn", "1g", 0, 0.5, 0.5], ["Br", "2i", 0.0629, 0.5672, 0.7811], ["Br", "2i", 0.2221, 0.1712, 0.5606], ["Br", "2i", 0.2903, 0.7176, 0.3658], ["Br", "2i", 0.4715, 0.2031, 0.0981]], "relaxed_in": "r²SCAN+U+rVV10 (U = 1.7 eV on Mn)", "starting_structure": "a calculated one from the Alexandria database"}, "values": {"magnetic_order": "ferromagnetic", "kind_of_order_is_decided_in_this_method": false, "net_moment_μB_per_formula_unit": 4.0, "magnetisation_T": 0.12, "site_moments_μB": {"Mn": 3.97, "Br2": -0.08}, "with_spin_orbit": {"sizes_of_spin_moments_μB": {"Mn": 3.98}, "net_spin_moment_μB_per_formula_unit": 4.01}, "without_it_on_the_same_k_points": {"sizes_of_spin_moments_μB": {"Mn": 3.97}, "net_spin_moment_μB_per_formula_unit": 4.0}, "list_of_orders": [{"order": "parallel spins", "energy_meV_per_magnetic_atom": 0}, {"order": "spins opposed in all of the Mn–Mn pairs at 6.69 Å, none at 6.84 Å and none at 8.67 Å", "energy_meV_per_magnetic_atom": 0.7}, {"order": "spins opposed in none of the Mn–Mn pairs at 6.69 Å, none at 6.84 Å and all at 8.67 Å", "energy_meV_per_magnetic_atom": 1.4}, {"order": "spins opposed in all of the Mn–Mn pairs at 6.69 Å, none at 6.84 Å and all at 8.67 Å", "energy_meV_per_magnetic_atom": 2.0}]}, "ground_state": {"method": "r²SCAN+U+rVV10", "program": "dft", "energy_above_hull_meV_per_atom": 46}, "notes_on_the_results": {"notes": ["By their coarse meshes of k-points, the list's energies can be several meV off.", "The crystal's relaxation moved far from the starting structure.", "The magnetic order is undecided, since the lowest states are too close to rank with confidence. One of them has opposed spins and no net moment, and the values are for another.", "This is the lowest state found from 13 collinear starts. The list's distances and energies, per Mn, are from rougher runs with fewer k-points, on the structure relaxed from parallel spins. With the full k-points, and relaxed only where that promised a gain, the best other state lies 0.8 meV per Mn higher. The gap depends on the order: in r²SCAN+U+rVV10 and on the same k-points, another state, with opposed spins and no net moment, has a gap that is 0.11 eV wider. In the rougher runs, an opposed order at +3.4 meV per Mn has a gap in r²SCAN+U+rVV10 that is 0.24 eV wider than parallel spins'. The list leaves out further states, from +2.2 up.", "The electrons with a U may settle in several states, and this is the lowest that a search found in this cell."]}}